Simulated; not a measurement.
{"formula": "Ho3CuSiS7", "space_group": "P6_3", "property": "surface energy and band edges", "of": {"face": "(1 0 -1 1)", "terminations": ["HoS2 (out of HoS3), with S at 0.32 Å, Ho (out of HoS) at 0.44 Å and Cu at 1.28 Å beneath it as cut", "S (out of HoS), with S (out of HoS3) at 0.37 Å and Ho at 0.66 Å beneath it as cut"]}, "method": {"name": "r²SCAN on a slab", "program": "our DFT code"}, "notes": ["The cut isn't flat, but goes round some atoms.", "The cut breaks 15.9 Ho–S (2.77 to 3.14 Å) and 1.0 Si–S (2.13 Å) bonds per nm², besides 1.0 Cu–Cu (2.84 Å) contacts, for the two new faces together.", "The slab's two sides differ, so its energy and stress are their means, and any pair of numbers is in the order of the terminations.", "The slab is bare and stoichiometric. A learned potential (PET-OMat) chose its cut.", "The remaining notes are on the crystal's structure and ground state.", "Ho is calculated as trivalent, with its 4f electrons held in the core, so their moment and levels are left out. Its PAW file is pslibrary's, regenerated with an added f projector that was set by agreement with VASP.", "r²SCAN puts Cu's and Ag's filled d levels too high, so such a compound's gap is typically 0.6 to 1.1 eV too narrow, and can close."], "caution": "Some of these results are doubtful; see the notes after them.", "values": {"mean_surface_energy_J_per_m2": null, "ionisation_energy_eV": null, "electron_affinity_eV": null}, "structure": {"cell": {"a": 9.817, "c": 5.685}, "sites": [["Ho", "6c", 0.1303, 0.3576, 0], ["Cu", "2a", 0, 0, 0.4515], ["Si", "2b", "1/3", "2/3", 0.5892], ["S", "2b", "1/3", "2/3", 0.2197], ["S", "6c", 0.0958, 0.2579, 0.4687], ["S", "6c", 0.1058, 0.5824, 0.7388]], "relaxed_in": "r²SCAN", "starting_structure": "a calculated one from the Materials Project", "slab": {"atoms": 120, "thickness_A": 23.6, "surface_cell": {"a": 9.82, "b": 11.34, "gamma": 64.4}}}, "ground_state": {"method": "r²SCAN", "program": "our DFT code", "energy_above_hull_meV_per_atom": 0, "magnetic_order_without_4f_moments": "none"}, "notes_on_the_results": {"notes": ["As cut, the slab has an electric field inside, from a polar cut or from charge that passes between its sides, and it wasn't relaxed. Another termination of this face needn't have one. Such a field tilts a slab's levels, and makes its energy depend on its thickness. So its figures are unreliable, and none is given as a value."], "on_the_method": {"known_error": "None applies, since it gives no value."}}, "run_times": {"this_property": ["The learned potential PET-OMat, first guess at the structure, which DFT may not use (24 atoms): 12 s on 4 vCPUs (Intel Xeon).", "The learned potential PET-OMat, screening and relaxations of candidate slabs, 5 runs (at most 128 atoms): from 64 s (1 face) to 12 min (13 faces) on 16 vCPUs, summing to 20 min.", "Our DFT code, r²SCAN relaxation in a fixed cell, 6 runs (cell with vacuum): from 32 s (48 atoms, 6 k-points, 5 steps) to 99 s (120 atoms, 3 k-points, 6 steps) on 16 vCPUs (AMD EPYC), summing to 5.9 min.", "Our DFT code, r²SCAN single point, 23 runs: from 15 s (48 atoms, 6 k-points, cell with vacuum) to 15 min (120 atoms, 30 k-points, cell with vacuum) on 16 vCPUs (AMD EPYC), summing to 67 min.", "Our DFT code, r²SCAN single point, 5 runs (24 atoms): from 20 s (45 k-points) to 34 s (36 k-points) on 4 vCPUs (AMD EPYC), summing to 2.3 min.", "Our DFT code, r²SCAN single point with band energies, 3 runs (bands at 18 k-points, cell with vacuum): from 99 s (72 atoms, 12 k-points) to 5.1 min (120 atoms, 8 k-points) on 16 vCPUs, summing to 11 min.", "Our DFT code, r²SCAN single point with band energies (24 atoms, 36 k-points, bands at 1 k-point): 21 s on 4 vCPUs (AMD EPYC).", "Our DFT code, HSE06 single point with band energies (24 atoms, 36 k-points, bands at 2 k-points): 3.6 min on 16 vCPUs (AMD EPYC).", "Our DFT code, HSE06 single point, 3 runs (cell with vacuum): from 28 min (48 atoms, 6 k-points) to 36 min (72 atoms, 3 k-points) on 16 vCPUs (AMD EPYC), summing to 95 min.", "Together these used 54 vCPU-hours.", "These runs were for 9 cuts of its faces together."]}}